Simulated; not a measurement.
{"formula": "RbAsP2O8", "space_group": "P-3", "property": "spin–orbit splittings at the band edges", "method": {"name": "r²SCAN with spin–orbit coupling", "program": "dft", "known_error": "In our tests on 11 semiconductors with no atom heavier than tellurium, r²SCAN's split-off energies were typically 5% under the measured ones (in Carrier and Wei, arXiv:cond-mat/0403409), while its gaps are usually too narrow, and its spin splittings have had only one test against measurement (Sakano et al., arXiv:1205.3005)."}, "notes": ["The bands, and so the gap, were made self-consistent with spin–orbit coupling, with no atom moved.", "The crystal has an inversion, which with time reversal keeps every level twofold, so no band's spins are split.", "The remaining notes are on the crystal's structure and ground state.", "The gap in r²SCAN is typically 20 to 30% too narrow, by our tests."], "structure": {"cell": {"a": 4.644, "c": 8.786}, "sites": [["Rb", "1a", 0, 0, 0], ["As", "1b", 0, 0, 0.5], ["P", "2d", "1/3", "2/3", 0.3134], ["O", "2d", "1/3", "2/3", 0.1452], ["O", "6g", 0.0425, 0.3338, 0.3776]], "relaxed_in": "r²SCAN", "starting_structure": "a calculated one from the Open Quantum Materials Database"}, "values": {"r²SCAN_gap_without_the_coupling_eV": 4.23, "r²SCAN_gap_with_the_coupling_eV": 4.22, "valence_top_at": "A", "conduction_bottom_at": "Γ", "valence_spin_splitting_meV": 0, "valence_spin_splitting_coefficient_α_eV_Å": 0, "conduction_spin_splitting_meV": 0, "conduction_spin_splitting_coefficient_α_eV_Å": 0}, "ground_state": {"method": "r²SCAN", "program": "dft", "energy_above_hull_meV_per_atom": 0, "magnetic_order": "none"}, "notes_on_the_results": {"notes": ["Without the coupling, neither edge is a threefold level that lies clear of the other bands, so no split-off energy is given."]}, "run_times": {"this_property": ["r²SCAN+SOC single point with band energies (12 atoms, 75 k-points, with a search for the band edges over many further k-points): 7 s on 16 vCPUs (AMD EPYC)."]}}